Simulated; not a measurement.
{"formula": "TlWOCl4", "space_group": "C2/m", "property": "magnetic ordering temperature, exchange couplings and magnons", "method": {"name": "r²SCAN+U+rVV10 (U = 3 eV on W) fit to collinear orders' energies, with a classical Monte Carlo", "program": "The DFT code and UppASD 6.0.2", "known_error": "On oxides and fluorides with a U it was mostly too low, and came within a quarter of the measured ordering temperature for 7 of 9 in our first test but only 1 of 11 in a second, where it gave 0.1 to 2 times the measured one, and it was far too high for a ferromagnetic iodide."}, "notes": ["The couplings are from the energies of collinear orders, with the relaxed crystal held. 14 runs were made, in cells of up to 28 atoms. The k-meshes have 30 to 72 points.", "The Curie–Weiss temperature is much rougher than an ordering temperature, and can have the wrong sign where couplings compete.", "With the same couplings, quantum spins S would have mean-field and Curie–Weiss temperatures (S + 1)/S times as large as these classical ones.", "With a U the couplings and magnons may still be too strong. Classical spins order too low, which can hide that in the temperature.", "The values leave out spin–orbit coupling.", "The remaining notes are on the crystal's structure and ground state.", "The magnetic orders were compared without spin–orbit coupling, which is strong on W, and can change which is lowest.", "r²SCAN+U+rVV10 can choose the wrong magnetic order, or give one to a crystal that really has none.", "A U can give moments to a compound with one d electron that really has none, as it does the metal SrVO₃, and VO₂, whose ions really pair."], "caution": "Some of these results are doubtful; see the notes after them.", "values": {"neel_temperature_K": null}, "structure": {"cell": {"a": 12.139, "b": 3.777, "c": 7.54, "beta": 109.38}, "sites": [["Tl", "2a", 0, 0, 0], ["W", "2d", 0, 0.5, 0.5], ["O", "2c", 0, 0, 0.5], ["Cl", "4i", 0.3501, 0, 0.2004], ["Cl", "4i", 0.3596, 0, 0.6559]], "relaxed_in": "r²SCAN+U+rVV10 (U = 3 eV on W)", "starting_structure": "a calculated one, made by putting other elements into a structure from the Materials Project or the Crystallography Open Database and relaxing it with the learned potential PET-OMat"}, "ground_state": {"method": "r²SCAN+U+rVV10", "program": "dft", "energy_above_hull_meV_per_atom": 0, "magnetic_order": "antiferromagnetic"}, "notes_on_the_results": {"notes": ["The fit is too poor for any of the figures below to be given as a value. Such a misfit comes from couplings of more than two spins, from orbitals that are filled differently in different orders, or from longer couplings than could be fitted.", "They are fitted to E = −Σ J e·e over pairs of unit vectors, so a positive J favours parallel spins. There are 4 couplings, out to 7.6 Å, which take in those of longer bonds. Of the couplings, 3 are too small to tell from none, and taken as none. The fit misses the energies by 0.78 meV per spin, where those energies span 1.5 meV per spin. The spins are W 1.0 μB, by the orders' net moments.", "The chief couplings in meV, each with the first atom's number of such neighbours and how their spins lie: W–W −0.11 (2 at 7.54 Å, opposed).", "All of one atom's couplings add up to: W +0.23 meV. In such a sum each counts as positive where it favours this order. In the model, parallel spins lie 0.23 meV per spin above this order, with the structure held.", "In the model this order is stable against every small turn, so no spiral, canting or other order lies lower.", "In a classical Monte Carlo (UppASD) it orders at 0.03 K, against 0.89 K in mean field. Its couplings of over a twentieth of the strongest join the spins only into chains. The Monte Carlo's figure then rests on what little holds the order together, and on the shape of the sample that was simulated, so it isn't given as a value. Whether and where the real crystal orders would also depend on quantum fluctuations and on the anisotropy, which is left out. The Curie–Weiss temperature is −0.89 K for these classical spins.", "Magnons, by UppASD's linear spin-wave theory without anisotropy: their band is 0.46 meV wide, and long waves travel at 0.52 km/s in the fastest direction. The long waves' speed in the slowest direction couldn't be settled.", "The remaining notes are on the crystal's structure and ground state.", "The gap in r²SCAN+U+rVV10 may be too narrow, but a U on Mo or W can also open a gap in a crystal that is really a metal."]}, "run_times": {"this_property": ["r²SCAN+U+rVV10 single point, 14 runs (spin-polarised): from 7 s (14 atoms, 60 k-points) to 38 s (28 atoms, 30 k-points) on 16 vCPUs (Intel Xeon), summing to 3.9 min.", "UppASD, classical Heisenberg Monte Carlo temperature scan with the model's ground state and spin waves (2 spins and 2 couplings per cell, supercells of some thousands of spins): 20 s on 16 vCPUs (AMD EPYC).", "Together these used 68 vCPU-minutes."]}}